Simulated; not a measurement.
{"film": "amorphous InGaZnO₄ (cooled at 270 K/ps)", "defect": "one H in an oxygen vacancy", "method": "Plane-wave PAW DFT in VASP 6.6.1, with the potentials In_d, Ga_d_GW, Zn, O and H, at 450 eV, in a periodic amorphous cell of about 72 metal atoms, made self-consistent at the one k-point (¼, ¼, ¼). Each run begins with a rough one in PBEsol, which in a charged cell gives a BRMIX warning, as it starts from neutral atoms. Every run is a single point at a structure that r²SCAN relaxed in our DFT code, in a cell that a learned potential had quenched. A defect's structure is a minimum from a search about one site. It needn't be the lowest there, nor its charge the stable one. The cell has one defect for about 100 O, and a uniform background cancels any charge. Its O are matched to the perfect film's by the least movement, which also names any vacant site, and a distance from the defect is from the nearest of that site and its H. r²SCAN and LAK are meta-GGAs, and HSE06 is a screened hybrid. A shift is a core electron's binding energy, as XPS sees it, less its element's mean in the perfect cell. An initial-state shift has no hole, and is that of the depth of r²SCAN's 1s level, for the metals too. A shift with the hole comes from the cost in total energy of taking an electron from one atom's O 1s, In 3d, Ga 2p or Zn 2p shell and out of the cell, while the valence electrons relax, without spin, and the atoms and the other core electrons are held. That cost less the 1s level's depth is set against its mean over eight O, or two atoms of that metal, drawn at random from the perfect cell, and the difference is added to the initial-state shift. A defect's cell is aligned with the perfect one on the levels of the half of the atoms that lie furthest from the defect. The atoms described are any hydroxyl's O, the nearest metal to any H on metal and, where electrons are trapped, the nearby metal or pair of metals whose spheres gain most s electrons in r²SCAN. Beside an H, those must also match the metals that hold the electrons in our DFT code. If that leaves no O or no metal, the most changed one is added, which is that within 4 Å whose 1s level the defect moves most, up or down. In, Ga and Zn count as bonded to O within 2.65, 2.35 and 2.5 Å, and to H within 2.45, 2.2 and 2.25, and H to O within 1.3.", "film's_making": "The film is modelled by 8 cubic, periodic and stoichiometric cells of 168 atoms, with no surface and no hydrogen of their own. A learned potential cooled each from a melt, at 270 K/ps from 1,900 to 700 K, at no pressure. r²SCAN relaxed the cells to zero pressure, though a cube keeps a shear stress of about 1 GPa, and aged them: it put a vacancy (neutral, and +2) or a proton at each O, or a hydride beside each metal atom, relaxed, undid that and relaxed again, and kept any form that was over 0.04 eV lower with no O–O or metal–metal bond. A wider search can still find lower ones. A sputtered or ALD film isn't made so, and its structure may differ.", "known_errors": "An initial-state shift can have the wrong sign beside a defect: in our first 450 or so defects, r²SCAN's hole added 0.4 to 1.0 eV at a hydroxyl, and took 0.3 to 1.0 eV from a metal with trapped electrons, 0.2 ± 0.1 from a hydride's metal and 0.1 ± 0.2 from an O beside a vacancy. Beside a charged defect that was alone, with no free carriers, the shifts would be roughly 0.2 eV higher for each positive charge and lower for each negative one, which can be 100% of them, and that isn't added. The few drawn atoms leave the zero of the shifts with a hole unsure by about 0.04 eV, or 8% of a shift of 0.5 eV. In five defects' cells, a cutoff of 600 eV or four k-points moved r²SCAN's shifts by at most 0.01 eV, or 2% of their mean size. Between gases, such shifts were within about 5% of those of PySCF with all electrons, though each metal had only two or three gases. No larger cell was tried, and no second code has repeated a film.", "lab_check": "Against hydroxyls' measured O 1s shifts in eight crystalline hydroxides and oxyhydroxides, r²SCAN's were 14% (0.16 eV) off on average, mostly too small, which passes our bar of 25%. LAK's and HSE06's were 12% off. In amorphous InGaZnO₄, ZnGa₂O₄ and ZnAl₂O₄, seven separations of O 1s from a metal's line, less the same in that metal's own oxide, were 92% (0.23 eV) off in r²SCAN, which misses that bar, though the sources themselves scatter by 0.1 to 0.3 eV. The shifts of metal–metal bonds in GaSe and InSe had the right sign and were 33% too small, but are too few for a test. No shift at a vacancy or a hydride was checked.", "series": "XPS shifts: single H atoms in oxygen vacancies in amorphous InGaZnO₄ (cooled at 270 K/ps)", "cell": {"name": "cell 3, site 167, from a later search", "atoms_with_no_defect": "In24 Ga24 Zn24 O96", "side_Å": 13.01, "film's_density_g/cm³": 5.75}, "charge": "−1", "hydrogen_is": "H on metal", "metals_about_the_vacant_site_in_the_perfect_film": "In2Zn2", "atoms_within_4_Å_of_the_defect_or_described_below,_by_their_numbers_in_this_cell,_xyz_in_Å": "the vacant site: -0.40 -0.32 -2.29; H 167: 0.00 0.00 0.00; Zn 65: 1.16 -0.09 -2.16; Ga 34: 1.37 0.29 0.93; Zn 67: -1.29 0.74 -0.99; In 7: -0.92 -2.06 -2.06; In 20: -1.28 0.17 -4.35; O 163: -0.08 0.14 2.38; O 150: 2.38 -0.20 -0.57; O 112: -2.14 1.53 -2.93; O 123: -1.80 1.92 0.57; O 139: -2.58 -1.49 -3.48; O 148: -2.70 -0.69 -0.72; O 103: 1.64 2.17 0.73; O 122: -0.02 2.44 -1.59; O 155: 0.36 -0.88 -5.15; Ga 36: -1.13 -1.38 2.57; O 162: 0.00 1.89 -4.56; O 77: 2.63 -1.23 -2.93; O 157: 0.52 -3.09 -0.86; O 136: 0.33 -3.26 -3.56; Zn 53: -1.82 1.35 2.40; O 158: -1.06 -2.80 1.47; O 125: 2.58 -0.29 2.25; Ga 26: -0.69 2.97 -3.27; Ga 31: -3.82 -1.08 -2.13; O 119: 2.49 1.60 -2.86; In 22: -0.56 3.58 0.18; Ga 43: 0.70 -3.56 0.96; In 5: 1.95 -2.04 -4.69; In 6: 2.07 2.94 -1.26; O 149: -2.79 -0.41 2.63; O 118: -2.12 -3.76 -1.73; Zn 48: -3.82 -0.39 0.87", "about_this_form": ["A wider search in r²SCAN has since found a lower form at this site and charge.", "In r²SCAN this form's highest filled level lies over the conduction edge or within 0.3 eV of it, so in a larger cell the band may take its electrons.", "Its H is bonded as at charge +1, and metals nearby trap the two further electrons. Except in Ga-rich films with no In, such forms nearly always lie over their site's form at +1 in HSE06, even with the Fermi level at the conduction edge."], "atoms": [{"line": "O 1s of atom 163", "is": "the most changed O within 4 Å", "neighbours_(and_how_many_O_each_metal_has)": "Ga at 1.87 Å (4 O), Zn at 1.97 Å (4 O), Ga at 2.05 Å (4 O), Zn at 2.12 Å (4 O)", "from_the_defect_Å": 2.38, "in_the_perfect_film": "Ga at 1.90 Å (4 O), Ga at 1.90 Å (4 O), Zn at 2.08 Å (4 O), Zn at 2.26 Å (4 O)", "moved_from_there_Å": 0.21, "initial-state_shift_in_r²SCAN_eV": 0.23, "of_which_the_change_from_the_perfect_film_eV": -0.6, "shift_with_the_hole_eV": {"r²SCAN": 0.22, "LAK": 0.19, "HSE06": 0.22}}, {"line": "Ga 2p of atom 34", "is": "the nearest metal to an H on metal", "neighbours": "O at 1.88, 1.88, 1.92 and 2.05 Å; H at 1.68 Å; nearest metal Zn at 3.12 Å", "from_the_defect_Å": 1.68, "in_the_perfect_film": "O at 1.79, 1.82, 1.88 and 1.90 Å; nearest metal Zn at 3.07 Å", "moved_from_there_Å": 0.27, "initial-state_shift_in_r²SCAN_eV": -0.07, "of_which_the_change_from_the_perfect_film_eV": -0.34, "shift_with_the_hole_eV": {"r²SCAN": -0.37, "LAK": -0.37, "HSE06": -0.36}}, {"line": "In 3d of atom 7", "is": "a metal with a share of the trapped electrons", "neighbours": "O at 2.10, 2.14, 2.26, 2.29 and 2.61 Å; nearest metal Zn at 2.87 Å", "from_the_defect_Å": 1.84, "in_the_perfect_film": "O at 2.02, 2.08, 2.13, 2.25, 2.31 and 2.45 Å; nearest metal Ga at 2.99 Å", "moved_from_there_Å": 0.3, "s_electrons_gained_in_r²SCAN": 0.09, "initial-state_shift_in_r²SCAN_eV": -0.09, "of_which_the_change_from_the_perfect_film_eV": 0.28, "shift_with_the_hole_eV": {"r²SCAN": -0.67, "LAK": -0.67, "HSE06": -0.77}}, {"line": "Zn 2p of atom 65", "is": "a metal with a share of the trapped electrons", "neighbours": "O at 2.01, 2.02 and 2.26 Å; nearest metal Zn at 2.84 Å", "from_the_defect_Å": 1.58, "in_the_perfect_film": "O at 1.87, 1.96, 2.00 and 2.01 Å; nearest metal In at 3.08 Å", "moved_from_there_Å": 0.39, "s_electrons_gained_in_r²SCAN": 0.05, "initial-state_shift_in_r²SCAN_eV": 0.78, "of_which_the_change_from_the_perfect_film_eV": 0.77, "shift_with_the_hole_eV": {"r²SCAN": 0.03, "LAK": 0.0, "HSE06": -0.01}}], "other_atoms_within_4_Å": {"columns": "the atom (and its neighbours), its distance from the defect in Å, its initial-state shift in r²SCAN, and the change in that from the perfect film, in eV", "rows": ["Zn 67 (4 O and 1 H, was 5 O) 1.79 0.46 0.41", "In 20 (5 O, was 6 O) 2.29 0.07 0.31", "O 150 (InGaZn) 2.46 -0.66 -0.49", "O 112 (InGa2Zn) 2.61 0.13 0.04", "O 123 (InZn3) 2.69 -0.12 -0.25", "O 139 (In3Ga) 2.75 0.12 0.10", "O 148 (InGaZn2) 2.81 -0.05 -0.10", "O 103 (InGa2) 2.81 0.67 -0.25", "O 122 (In2GaZn) 2.87 0.14 0.06", "O 155 (In3) 3.01 -0.48 0.12", "Ga 36 (4 O) 3.14 0.11 -0.16", "O 162 (In2Ga) 3.19 -0.73 0.07", "O 77 (In3Zn) 3.23 -0.07 -0.24", "O 157 (InGa2) 3.25 -0.37 -0.13", "O 136 (In2GaZn) 3.29 -0.14 -0.03", "Zn 53 (4 O) 3.30 0.20 -0.29", "O 158 (Ga2Zn) 3.34 0.02 -0.07", "O 125 (Ga2Zn) 3.43 -0.10 -0.22", "Ga 26 (5 O) 3.44 -0.22 0.05", "Ga 31 (4 O) 3.51 -0.16 -0.02", "O 119 (In3Zn) 3.51 0.39 -0.26", "In 22 (5 O) 3.63 -0.19 -0.13", "Ga 43 (5 O) 3.75 -0.26 -0.02", "In 5 (5 O) 3.77 -0.04 -0.06", "In 6 (5 O) 3.80 0.40 -0.01", "O 149 (InGaZn2) 3.86 0.39 -0.13", "O 118 (InGaZn) 3.89 -0.91 -0.14", "Zn 48 (4 O) 3.94 -0.35 -0.07"]}, "initial-state_shifts_in_r²SCAN_of_the_cell's_95_O": {"mean_change_from_the_perfect_film_of_the_18_within_4_Å_eV": -0.14, "greatest_eV": {"here": 0.98, "at_the_same_sites_in_the_perfect_film": 1.0}, "number_over_+0.8_eV": {"here": 3, "at_the_same_sites_in_the_perfect_film": 6}}, "rough_addition_to_the_shifts_beside_the_defect_if_it_were_alone,_with_no_background_or_free_carriers,_as_a_point_charge_in_the_film's_calculated_static_permittivity_eV": -0.21, "mean_seconds_for_one_hole_on_16_vCPUs,_with_the_last_two_starting_from_r²SCAN's_orbitals": {"the start in PBEsol": 268, "r²SCAN": 458, "LAK": 556, "HSE06": 2834}, "run_times": ["r²SCAN ground state, with core levels and field gradients, in VASP, 2 runs (168 atoms): 503 to 626 s each on 16 vCPUs (AMD EPYC).", "single points with a core hole in r²SCAN, then LAK, then HSE06, in VASP, 4 runs (168 atoms): 3,782 to 4,556 s each on 16 vCPUs (AMD EPYC, Intel Xeon).", "LAK ground state, with core levels and field gradients, in VASP (168 atoms): 877 s on 16 vCPUs (AMD EPYC).", "HSE06 ground state, with core levels and field gradients, in VASP (168 atoms): 2,273 s on 16 vCPUs (AMD EPYC)."]}